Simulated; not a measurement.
{"material": "amorphous AlTaO₄ on InP", "family": "amorphous insulators on silicon, germanium and other cubic channels", "design": {"channel": "InP", "host": "Ta", "guest": "Al", "share": 0.5, "nitrogen": 0}, "what": "one periodic stack of amorphous AlTaO₄ and InP(001), with two interfaces", "formula": "Al25In48Ta25O112P40", "method": "A stack is periodic, with two abrupt interfaces on InP(001), and has no native oxide, interlayer, hydrogen or fixed charge. Both of the channel's faces end in In. The insulator has just enough extra anions to take the electrons of the faces' cut bonds. The insulator was melted and quenched between the faces by the learned potential PET-MAD, with every mass set to 25 u, under restraints that keep the channel whole, its back bonds free of anions, the anions apart and the film unpolarised. Then r²SCAN relaxed it for up to about eight steps at one k-point, with the channel's inner planes held, and lined up the two sides by the potentials at their atoms. The insulator's edges are medians over 6 cells of the glass alone, which PET-MAD quenched and r²SCAN relaxed. They are from PBE0 with 1/ε∞ of exact exchange, in one snapshot of PET-MAD's zero-point and 300 K vibrations. The channel's edges are HSE06's at r²SCAN's lattice, with the valence edge raised as spin–orbit coupling raises r²SCAN's. The code is our DFT code, but for the channel's lattice and spin–orbit shift and the glass's ε∞, which are VASP's.", "check_against_measurements": {"summary": "This method failed its check, against internal photoemission from one group on 12 channels and photoemission from seven groups on silicon. Between channels, a change in the insulator's conduction edge over the channel's valence edge was 0.68 eV off (root mean square), where 0.5 was allowed and predicting no change gives 0.70. A change of insulator was 0.69 eV off for electrons, against 0.64, and 0.87 for holes, against 0.92. Without silica, both were about twice as far off as predicting no change. Against internal photoemission, the conduction edges of insulators other than silica lay 0.5 eV too low on silicon, on average, and 0.5 eV too high on germanium. Barriers for holes were 0.7 eV too high on average, and Al₂O₃'s and HfO₂'s on silicon 0.9 to 2.3 eV too high. Nine of the alloy channels weren't compared, SiGe among them. The channel's gap, which the barrier for electrons subtracts, is unchecked, as are the density, the permittivity and the bonds.", "properties": {}}, "caveats": ["The potential feels no long-range field, and it sets where the ions near the interface end up, and so the interface's dipole. Melting eight pairs again in r²SCAN moved their mean barriers by up to 0.7 eV, and the standard errors leave that out.", "A stack has a gap if r²SCAN gives it over 0.3 eV at its one k-point. The others are averaged in, and the mean is unsound if they are the majority.", "By our own rule, a cell is partly crystallised if its cations' strongest Bragg peak is over half a perfect crystal's. Glassy ones have 0.15 to 0.4 of it, and some lie between.", "The hybrid's gaps of these glasses can miss those of real films by about 2 eV either way. Silica's is 9.9 eV against a measured 8.9 (Afanas'ev and Stesmans, 2000)."], "against_photoemission": "This very pair wasn't compared. In the check's Al₂O₃ on InP, the insulator's conduction edge over the channel's valence edge is within 0.1 eV of one group's measured value, and the barrier for holes is 1.08 eV above what follows from that group's gap of the insulator. This design may miss by another amount.", "this_stack": {"electron_barrier_ev": 2.21, "hole_barrier_ev": 2.823, "r2scan_gap_at_one_k_point_ev": 1.681}, "mean_of_all_stacks": {"electron_barrier_ev": 2.459, "hole_barrier_ev": 2.573, "percent_with_a_gap": 100.0}, "partly_crystallised": false, "strongest_bragg_peak_of_the_cations": 0.268, "mean_atom_of_the_channel_faces": {"bonds_to_insulator_anions": 2.625, "bonds_to_insulator_cations": 0.188, "bonds_along_the_face": 0.0, "share_with_under_four_bonds": 0.0}, "largest_force_left_ev_angstrom": 0.096, "quench_ps": 13.8, "structure_from_learned_potential": {"lattice_angstrom": [[11.81, 0.0, 0.0], [0.0, 11.81, 0.0], [0.0, 0.0, 32.058]], "sites_fractional": [["In", 0.0393, 0.0521, 0.4742], ["In", 0.2436, 0.2841, 0.4773], ["In", 0.9908, 0.5142, 0.4556], ["In", 0.2411, 0.736, 0.4575], ["In", 0.4495, 0.9822, 0.4659], ["In", 0.774, 0.2792, 0.4536], ["In", 0.5189, 0.5016, 0.4481], ["In", 0.7261, 0.7519, 0.4495], ["P", 0.1245, 0.3785, 0.4184], ["P", 0.3589, 0.1358, 0.4211], ["P", 0.1213, 0.8875, 0.4216], ["P", 0.3764, 0.6249, 0.4111], ["P", 0.6342, 0.3698, 0.4046], ["P", 0.8966, 0.1308, 0.4168], ["P", 0.6013, 0.8889, 0.4124], ["P", 0.8735, 0.6402, 0.4096], ["In", 0.0071, 0.2541, 0.3681], ["In", 0.2501, 0.0027, 0.3715], ["In", 0.008, 0.7638, 0.369], ["In", 0.2487, 0.4968, 0.3685], ["In", 0.4919, 0.2391, 0.3694], ["In", 0.7534, 0.0046, 0.3711], ["In", 0.4991, 0.7522, 0.366], ["In", 0.7569, 0.5068, 0.3652], ["P", 0.125, 0.125, 0.3223], ["P", 0.375, 0.375, 0.3223], ["P", 0.125, 0.625, 0.3223], ["P", 0.375, 0.875, 0.3223], ["P", 0.625, 0.125, 0.3223], ["P", 0.875, 0.375, 0.3223], ["P", 0.625, 0.625, 0.3223], ["P", 0.875, 0.875, 0.3223], ["In", 0.0, 0.0, 0.2763], ["In", 0.25, 0.25, 0.2763], ["In", 0.0, 0.5, 0.2763], ["In", 0.25, 0.75, 0.2763], ["In", 0.5, 0.0, 0.2763], ["In", 0.75, 0.25, 0.2763], ["In", 0.5, 0.5, 0.2763], ["In", 0.75, 0.75, 0.2763], ["P", 0.125, 0.375, 0.2302], ["P", 0.375, 0.125, 0.2302], ["P", 0.125, 0.875, 0.2302], ["P", 0.375, 0.625, 0.2302], ["P", 0.625, 0.375, 0.2302], ["P", 0.875, 0.125, 0.2302], ["P", 0.625, 0.875, 0.2302], ["P", 0.875, 0.625, 0.2302], ["In", 0.0, 0.25, 0.1842], ["In", 0.25, 0.0, 0.1842], ["In", 0.0, 0.75, 0.1842], ["In", 0.25, 0.5, 0.1842], ["In", 0.5, 0.25, 0.1842], ["In", 0.75, 0.0, 0.1842], ["In", 0.5, 0.75, 0.1842], ["In", 0.75, 0.5, 0.1842], ["P", 0.125, 0.125, 0.1381], ["P", 0.375, 0.375, 0.1381], ["P", 0.125, 0.625, 0.1381], ["P", 0.375, 0.875, 0.1381], ["P", 0.625, 0.125, 0.1381], ["P", 0.875, 0.375, 0.1381], ["P", 0.625, 0.625, 0.1381], ["P", 0.875, 0.875, 0.1381], ["In", 0.0026, 0.9953, 0.0943], ["In", 0.2561, 0.2475, 0.092], ["In", 0.0007, 0.5006, 0.0878], ["In", 0.2502, 0.7482, 0.0912], ["In", 0.5024, 0.9991, 0.0949], ["In", 0.7473, 0.253, 0.0933], ["In", 0.5134, 0.4881, 0.0933], ["In", 0.7607, 0.7388, 0.0893], ["P", 0.1376, 0.3746, 0.0438], ["P", 0.3955, 0.1323, 0.048], ["P", 0.1236, 0.8789, 0.0454], ["P", 0.386, 0.6138, 0.0511], ["P", 0.6462, 0.3832, 0.0435], ["P", 0.8721, 0.1198, 0.0526], ["P", 0.6346, 0.8813, 0.0519], ["P", 0.8797, 0.616, 0.0327], ["In", 0.0134, 0.2233, 0.0104], ["In", 0.2714, 0.0023, 0.0077], ["In", 0.9863, 0.7804, 0.9934], ["In", 0.2775, 0.4969, 0.9985], ["In", 0.5249, 0.2591, 0.9981], ["In", 0.7421, 0.0158, 0.003], ["In", 0.5128, 0.7478, 0.0125], ["In", 0.7724, 0.4676, 0.9779], ["O", 0.3381, 0.3485, 0.7094], ["O", 0.5843, 0.6073, 0.7946], ["O", 0.8657, 0.3052, 0.6598], ["Ta", 0.003, 0.2597, 0.6365], ["O", 0.2117, 0.7867, 0.5698], ["Al", 0.9187, 0.0226, 0.5766], ["O", 0.9944, 0.6513, 0.6967], ["O", 0.4106, 0.3669, 0.4752], ["O", 0.0606, 0.5153, 0.9371], ["Al", 0.6157, 0.6861, 0.8428], ["Ta", 0.6791, 0.9858, 0.6343], ["O", 0.807, 0.6379, 0.6473], ["O", 0.6192, 0.4675, 0.9488], ["Al", 0.505, 0.8752, 0.7153], ["O", 0.0542, 0.4038, 0.6166], ["Al", 0.8472, 0.9433, 0.7129], ["O", 0.0567, 0.9642, 0.8882], ["O", 0.1408, 0.7852, 0.6432], ["O", 0.3762, 0.6724, 0.6055], ["O", 0.9458, 0.1498, 0.6027], ["O", 0.987, 0.9027, 0.5887], ["O", 0.8882, 0.5729, 0.8233], ["O", 0.1959, 0.0084, 0.5929], ["O", 0.2424, 0.5205, 0.8703], ["O", 0.7495, 0.419, 0.7967], ["O", 0.5867, 0.7767, 0.7441], ["O", 0.3786, 0.0531, 0.5336], ["O", 0.3612, 0.8346, 0.9954], ["O", 0.7654, 0.0032, 0.5748], ["Al", 0.6052, 0.5016, 0.8969], ["Ta", 0.007, 0.3676, 0.9206], ["O", 0.3749, 0.8268, 0.7491], ["O", 0.6433, 0.7094, 0.9691], ["Ta", 0.4062, 0.3055, 0.7601], ["O", 0.1796, 0.6174, 0.747], ["Ta", 0.6749, 0.2261, 0.8463], ["Al", 0.3377, 0.7785, 0.5399], ["O", 0.6397, 0.8399, 0.6192], ["O", 0.8424, 0.2728, 0.8419], ["O", 0.3475, 0.9962, 0.8164], ["O", 0.2573, 0.6334, 0.67], ["O", 0.3248, 0.4178, 0.6179], ["Ta", 0.625, 0.087, 0.7451], ["O", 0.5777, 0.6288, 0.6048], ["O", 0.7219, 0.1753, 0.7077], ["Ta", 0.2681, 0.1295, 0.5684], ["O", 0.2585, 0.122, 0.8885], ["O", 0.032, 0.0808, 0.8148], ["O", 0.7144, 0.5848, 0.8692], ["O", 0.3671, 0.1654, 0.6105], ["O", 0.5051, 0.7911, 0.8271], ["O", 0.1757, 0.5679, 0.5838], ["O", 0.3493, 0.8528, 0.4909], ["Ta", 0.6574, 0.4922, 0.7602], ["O", 0.2796, 0.6258, 0.9538], ["Ta", 0.1348, 0.6271, 0.9046], ["Al", 0.3009, 0.5646, 0.7696], ["O", 0.7414, 0.7558, 0.8133], ["Ta", 0.062, 0.135, 0.7395], ["Al", 0.5055, 0.8724, 0.8731], ["O", 0.7913, 0.8851, 0.4842], ["O", 0.3136, 0.2928, 0.5437], ["O", 0.4939, 0.0207, 0.8803], ["O", 0.2618, 0.7272, 0.8851], ["Al", 0.8484, 0.6626, 0.6993], ["O", 0.5404, 0.2346, 0.5608], ["O", 0.4168, 0.6084, 0.7375], ["O", 0.6231, 0.3994, 0.5051], ["O", 0.518, 0.2124, 0.8411], ["Al", 0.4889, 0.9755, 0.5566], ["O", 0.5926, 0.9798, 0.6856], ["Al", 0.7224, 0.8097, 0.7619], ["Al", 0.047, 0.9405, 0.8348], ["O", 0.6356, 0.7992, 0.885], ["O", 0.704, 0.4179, 0.6216], ["O", 0.4525, 0.8361, 0.5687], ["O", 0.6598, 0.4013, 0.7086], ["O", 0.8338, 0.7967, 0.7229], ["O", 0.4627, 0.4814, 0.5585], ["Ta", 0.3159, 0.2599, 0.9328], ["O", 0.8397, 0.8744, 0.9747], ["O", 0.4618, 0.181, 0.9364], ["Ta", 0.1192, 0.0714, 0.923], ["O", 0.9166, 0.0483, 0.5214], ["O", 0.5355, 0.0311, 0.6025], ["O", 0.8204, 0.9748, 0.6612], ["Al", 0.1781, 0.5824, 0.5278], ["O", 0.6727, 0.1628, 0.6296], ["Ta", 0.6992, 0.2918, 0.6679], ["Ta", 0.3815, 0.1237, 0.8481], ["O", 0.4971, 0.5899, 0.8762], ["O", 0.5237, 0.2926, 0.6508], ["O", 0.1647, 0.3324, 0.9313], ["Ta", 0.823, 0.4504, 0.8528], ["Ta", 0.746, 0.0103, 0.5144], ["O", 0.1068, 0.7489, 0.9445], ["Al", 0.5833, 0.0859, 0.9264], ["Al", 0.4708, 0.7147, 0.778], ["Al", 0.2276, 0.684, 0.615], ["O", 0.6539, 0.6057, 0.4761], ["O", 0.5211, 0.4018, 0.7747], ["O", 0.2047, 0.0675, 0.7495], ["O", 0.6443, 0.1425, 0.9756], ["Al", 0.2594, 0.3887, 0.8424], ["O", 0.3494, 0.3137, 0.8772], ["O", 0.6873, 0.1464, 0.795], ["O", 0.8462, 0.7541, 0.904], ["O", 0.1498, 0.294, 0.8327], ["O", 0.0218, 0.1999, 0.8946], ["O", 0.1507, 0.2375, 0.5949], ["O", 0.8505, 0.4528, 0.9138], ["Al", 0.4085, 0.3793, 0.6636], ["O", 0.9379, 0.848, 0.8231], ["O", 0.0758, 0.2004, 0.6857], ["O", 0.1605, 0.4307, 0.5257], ["O", 0.6418, 0.9499, 0.9441], ["O", 0.5077, 0.9877, 0.7547], ["O", 0.5838, 0.9706, 0.5145], ["O", 0.7771, 0.5631, 0.5525], ["O", 0.3756, 0.3636, 0.9731], ["Ta", 0.8767, 0.7211, 0.8475], ["O", 0.6624, 0.3799, 0.8691], ["Al", 0.4433, 0.5414, 0.6068], ["O", 0.846, 0.4292, 0.4817], ["Al", 0.5072, 0.7677, 0.6155], ["O", 0.6906, 0.1334, 0.8909], ["Al", 0.3566, 0.6253, 0.8617], ["O", 0.9234, 0.3283, 0.9692], ["O", 0.2192, 0.9426, 0.9451], ["Al", 0.4033, 0.6419, 0.6852], ["O", 0.9889, 0.4033, 0.8609], ["O", 0.4242, 0.8267, 0.9159], ["O", 0.7592, 0.5925, 0.7338], ["O", 0.2362, 0.15, 0.9669], ["O", 0.1552, 0.8513, 0.7286], ["O", 0.3338, 0.2093, 0.7998], ["O", 0.0955, 0.631, 0.4861], ["O", 0.0327, 0.6726, 0.866], ["O", 0.4647, 0.5197, 0.6614], ["O", 0.0278, 0.0841, 0.9695], ["Ta", 0.4821, 0.3504, 0.5297], ["Ta", 0.2905, 0.7947, 0.943], ["O", 0.9987, 0.2546, 0.7701], ["O", 0.1654, 0.1425, 0.5068], ["O", 0.4634, 0.7775, 0.671], ["Al", 0.7316, 0.5038, 0.5054], ["Al", 0.5208, 0.1805, 0.6119], ["Ta", 0.0075, 0.2358, 0.8322], ["Ta", 0.7197, 0.812, 0.9368], ["Ta", 0.1941, 0.3926, 0.5831], ["Al", 0.1243, 0.8794, 0.5998], ["O", 0.5067, 0.2009, 0.7373], ["O", 0.1641, 0.8741, 0.8119], ["O", 0.7154, 0.1478, 0.4897], ["O", 0.3058, 0.6484, 0.5143], ["Ta", 0.7239, 0.5649, 0.6073], ["O", 0.3005, 0.4281, 0.7912], ["O", 0.351, 0.6526, 0.8089], ["O", 0.9645, 0.021, 0.7293], ["Ta", 0.1365, 0.7099, 0.7028], ["Ta", 0.2584, 0.9223, 0.7708], ["O", 0.7406, 0.9611, 0.7519]]}, "structure_after_r2scan": {"lattice_angstrom": [[11.81, 0.0, 0.0], [0.0, 11.81, 0.0], [0.0, 0.0, 32.058]], "sites_fractional": [["In", 0.0286, 0.045, 0.4748], ["In", 0.2379, 0.2762, 0.4778], ["In", 0.9844, 0.5067, 0.4562], ["In", 0.2321, 0.7261, 0.4583], ["In", 0.4412, 0.9702, 0.4671], ["In", 0.7638, 0.2724, 0.455], ["In", 0.508, 0.4979, 0.4491], ["In", 0.7169, 0.7409, 0.4505], ["P", 0.1216, 0.3749, 0.419], ["P", 0.3565, 0.1302, 0.4227], ["P", 0.1157, 0.8828, 0.4227], ["P", 0.3703, 0.6227, 0.4111], ["P", 0.627, 0.3676, 0.4058], ["P", 0.8916, 0.1294, 0.4174], ["P", 0.5965, 0.8834, 0.4136], ["P", 0.8684, 0.6352, 0.4105], ["In", 0.0044, 0.2514, 0.3684], ["In", 0.2466, 0.9992, 0.3723], ["In", 0.0038, 0.7598, 0.3695], ["In", 0.245, 0.4931, 0.3683], ["In", 0.4879, 0.2353, 0.3698], ["In", 0.7498, 0.0011, 0.3721], ["In", 0.4957, 0.7486, 0.3659], ["In", 0.752, 0.5016, 0.3658], ["P", 0.125, 0.125, 0.3223], ["P", 0.375, 0.375, 0.3223], ["P", 0.125, 0.625, 0.3223], ["P", 0.375, 0.875, 0.3223], ["P", 0.625, 0.125, 0.3223], ["P", 0.875, 0.375, 0.3223], ["P", 0.625, 0.625, 0.3223], ["P", 0.875, 0.875, 0.3223], ["In", 0.0, 0.0, 0.2763], ["In", 0.25, 0.25, 0.2763], ["In", 0.0, 0.5, 0.2763], ["In", 0.25, 0.75, 0.2763], ["In", 0.5, 0.0, 0.2763], ["In", 0.75, 0.25, 0.2763], ["In", 0.5, 0.5, 0.2763], ["In", 0.75, 0.75, 0.2763], ["P", 0.125, 0.375, 0.2302], ["P", 0.375, 0.125, 0.2302], ["P", 0.125, 0.875, 0.2302], ["P", 0.375, 0.625, 0.2302], ["P", 0.625, 0.375, 0.2302], ["P", 0.875, 0.125, 0.2302], ["P", 0.625, 0.875, 0.2302], ["P", 0.875, 0.625, 0.2302], ["In", 0.0, 0.25, 0.1842], ["In", 0.25, 0.0, 0.1842], ["In", 0.0, 0.75, 0.1842], ["In", 0.25, 0.5, 0.1842], ["In", 0.5, 0.25, 0.1842], ["In", 0.75, 0.0, 0.1842], ["In", 0.5, 0.75, 0.1842], ["In", 0.75, 0.5, 0.1842], ["P", 0.125, 0.125, 0.1381], ["P", 0.375, 0.375, 0.1381], ["P", 0.125, 0.625, 0.1381], ["P", 0.375, 0.875, 0.1381], ["P", 0.625, 0.125, 0.1381], ["P", 0.875, 0.375, 0.1381], ["P", 0.625, 0.625, 0.1381], ["P", 0.875, 0.875, 0.1381], ["In", 0.9994, 0.9977, 0.0947], ["In", 0.2572, 0.2468, 0.0909], ["In", 0.9976, 0.5001, 0.0877], ["In", 0.2493, 0.7498, 0.0913], ["In", 0.4959, 0.0051, 0.0933], ["In", 0.7499, 0.2525, 0.0919], ["In", 0.5116, 0.4888, 0.0933], ["In", 0.7581, 0.7416, 0.0894], ["P", 0.1297, 0.3706, 0.044], ["P", 0.3983, 0.1405, 0.0438], ["P", 0.1219, 0.8819, 0.046], ["P", 0.3828, 0.6129, 0.0507], ["P", 0.6442, 0.3864, 0.0429], ["P", 0.8743, 0.1202, 0.0499], ["P", 0.6311, 0.8837, 0.051], ["P", 0.8753, 0.6212, 0.0334], ["In", 0.0298, 0.2037, 0.0054], ["In", 0.2663, 0.0073, 0.0075], ["In", 0.9797, 0.789, 0.9958], ["In", 0.2653, 0.4949, 0.001], ["In", 0.5325, 0.2848, 0.9868], ["In", 0.7372, 0.0201, 0.0015], ["In", 0.5077, 0.7493, 0.0124], ["In", 0.7371, 0.5011, 0.9781], ["O", 0.3219, 0.3461, 0.7115], ["O", 0.572, 0.6005, 0.7965], ["O", 0.8468, 0.2878, 0.661], ["Ta", 0.9887, 0.2458, 0.6385], ["O", 0.2012, 0.7709, 0.568], ["Al", 0.9081, 0.0091, 0.5772], ["O", 0.9809, 0.6642, 0.6995], ["O", 0.4063, 0.362, 0.4766], ["O", 0.0365, 0.5192, 0.9376], ["Al", 0.6041, 0.6777, 0.8453], ["Ta", 0.6685, 0.9734, 0.6342], ["O", 0.7955, 0.6276, 0.6492], ["O", 0.589, 0.4384, 0.948], ["Al", 0.4844, 0.858, 0.7129], ["O", 0.0409, 0.3899, 0.6183], ["Al", 0.825, 0.9401, 0.7166], ["O", 0.0522, 0.952, 0.8826], ["O", 0.1295, 0.7744, 0.6411], ["O", 0.3645, 0.6573, 0.6037], ["O", 0.936, 0.1316, 0.6057], ["O", 0.9729, 0.8851, 0.5864], ["O", 0.8665, 0.5703, 0.8283], ["O", 0.1799, 0.9942, 0.5898], ["O", 0.2218, 0.5225, 0.8716], ["O", 0.737, 0.4173, 0.7975], ["O", 0.5687, 0.7734, 0.7467], ["O", 0.3674, 0.0398, 0.5338], ["O", 0.3508, 0.8308, 0.9974], ["O", 0.7541, 0.9926, 0.5764], ["Al", 0.5749, 0.4806, 0.8957], ["Ta", 0.9922, 0.3671, 0.9221], ["O", 0.3614, 0.8019, 0.7486], ["O", 0.6507, 0.6866, 0.9697], ["Ta", 0.3858, 0.3046, 0.7633], ["O", 0.1676, 0.6202, 0.7468], ["Ta", 0.6601, 0.208, 0.8457], ["Al", 0.3314, 0.7605, 0.5404], ["O", 0.628, 0.827, 0.6205], ["O", 0.8226, 0.2594, 0.8408], ["O", 0.3484, 0.9934, 0.8171], ["O", 0.246, 0.6261, 0.6703], ["O", 0.3111, 0.4056, 0.6182], ["Ta", 0.5884, 0.0735, 0.7419], ["O", 0.5672, 0.6164, 0.6062], ["O", 0.6889, 0.1637, 0.7104], ["Ta", 0.2538, 0.1171, 0.5672], ["O", 0.2458, 0.1224, 0.8911], ["O", 0.0261, 0.0787, 0.8118], ["O", 0.6869, 0.5683, 0.8732], ["O", 0.3517, 0.1503, 0.6105], ["O", 0.4914, 0.7818, 0.8294], ["O", 0.1628, 0.555, 0.5845], ["O", 0.3443, 0.8371, 0.4918], ["Ta", 0.6418, 0.4855, 0.761], ["O", 0.2589, 0.6232, 0.956], ["Ta", 0.1201, 0.6285, 0.9073], ["Al", 0.2841, 0.5615, 0.7703], ["O", 0.7282, 0.7519, 0.8159], ["Ta", 0.047, 0.1252, 0.7433], ["Al", 0.4918, 0.8613, 0.8759], ["O", 0.7815, 0.8736, 0.486], ["O", 0.3046, 0.2819, 0.5438], ["O", 0.4781, 0.0086, 0.8837], ["O", 0.2495, 0.728, 0.887], ["Al", 0.8343, 0.6607, 0.701], ["O", 0.5292, 0.2148, 0.5613], ["O", 0.4071, 0.5911, 0.7391], ["O", 0.624, 0.3804, 0.5075], ["O", 0.5006, 0.2097, 0.849], ["Al", 0.4766, 0.9634, 0.5578], ["O", 0.581, 0.9643, 0.6871], ["Al", 0.7033, 0.8052, 0.7647], ["Al", 0.0467, 0.9358, 0.8285], ["O", 0.621, 0.7878, 0.8873], ["O", 0.6874, 0.4074, 0.6236], ["O", 0.4428, 0.8232, 0.5695], ["O", 0.6436, 0.3888, 0.7103], ["O", 0.8107, 0.7925, 0.7254], ["O", 0.464, 0.462, 0.5611], ["Ta", 0.2969, 0.2588, 0.934], ["O", 0.8287, 0.8701, 0.9744], ["O", 0.4421, 0.1744, 0.9365], ["Ta", 0.1, 0.0579, 0.9206], ["O", 0.9052, 0.0409, 0.5226], ["O", 0.5202, 0.0162, 0.6049], ["O", 0.8052, 0.9672, 0.664], ["Al", 0.1695, 0.5708, 0.5285], ["O", 0.6567, 0.1503, 0.6314], ["Ta", 0.6815, 0.2825, 0.6683], ["Ta", 0.3696, 0.1175, 0.8513], ["O", 0.4729, 0.5774, 0.8778], ["O", 0.5063, 0.2796, 0.6517], ["O", 0.1509, 0.3398, 0.9301], ["Ta", 0.7993, 0.4438, 0.8559], ["Ta", 0.736, 0.9996, 0.5148], ["O", 0.0938, 0.7539, 0.9453], ["Al", 0.5665, 0.0757, 0.9268], ["Al", 0.4568, 0.7049, 0.7799], ["Al", 0.2167, 0.6709, 0.6148], ["O", 0.646, 0.5943, 0.4783], ["O", 0.5082, 0.3908, 0.7785], ["O", 0.1968, 0.0712, 0.7482], ["O", 0.6327, 0.1403, 0.9727], ["Al", 0.2421, 0.3899, 0.8451], ["O", 0.333, 0.3221, 0.8809], ["O", 0.6429, 0.1248, 0.7956], ["O", 0.8336, 0.7615, 0.9003], ["O", 0.1311, 0.2986, 0.8347], ["O", 0.0127, 0.1888, 0.8935], ["O", 0.1379, 0.225, 0.5952], ["O", 0.8292, 0.4473, 0.9179], ["Al", 0.3916, 0.3674, 0.6647], ["O", 0.9367, 0.8436, 0.8157], ["O", 0.057, 0.191, 0.6882], ["O", 0.1475, 0.4193, 0.5262], ["O", 0.626, 0.9383, 0.9462], ["O", 0.4452, 0.9846, 0.7426], ["O", 0.5745, 0.9593, 0.5168], ["O", 0.7686, 0.5502, 0.5547], ["O", 0.3598, 0.3604, 0.9741], ["Ta", 0.8747, 0.7246, 0.8454], ["O", 0.6456, 0.3643, 0.8692], ["Al", 0.4325, 0.5268, 0.6074], ["O", 0.8411, 0.4214, 0.4826], ["Al", 0.4963, 0.7529, 0.6155], ["O", 0.6766, 0.1133, 0.8895], ["Al", 0.3378, 0.6234, 0.8628], ["O", 0.9262, 0.3022, 0.9676], ["O", 0.2164, 0.944, 0.9446], ["Al", 0.3897, 0.6263, 0.687], ["O", 0.9618, 0.3933, 0.8619], ["O", 0.4182, 0.8117, 0.9197], ["O", 0.7437, 0.5839, 0.7338], ["O", 0.1974, 0.1564, 0.969], ["O", 0.1615, 0.858, 0.7231], ["O", 0.3191, 0.2092, 0.8049], ["O", 0.0885, 0.6239, 0.4872], ["O", 0.0244, 0.6758, 0.8659], ["O", 0.4505, 0.5067, 0.6621], ["O", 0.0064, 0.0518, 0.966], ["Ta", 0.4798, 0.335, 0.5301], ["Ta", 0.2795, 0.7923, 0.9454], ["O", 0.9866, 0.2533, 0.771], ["O", 0.1554, 0.1348, 0.5077], ["O", 0.4512, 0.7596, 0.6705], ["Al", 0.7252, 0.4918, 0.5069], ["Al", 0.5042, 0.1663, 0.6129], ["Ta", 0.9919, 0.2343, 0.8322], ["Ta", 0.7111, 0.805, 0.9375], ["Ta", 0.1793, 0.38, 0.5836], ["Al", 0.1111, 0.8642, 0.5967], ["O", 0.4796, 0.1939, 0.7398], ["O", 0.1683, 0.8824, 0.8055], ["O", 0.7046, 0.1317, 0.487], ["O", 0.3005, 0.6304, 0.5147], ["Ta", 0.7137, 0.5541, 0.609], ["O", 0.2824, 0.4263, 0.7933], ["O", 0.3358, 0.6462, 0.8099], ["O", 0.9452, 0.0131, 0.733], ["Ta", 0.1279, 0.7143, 0.7022], ["Ta", 0.2703, 0.9286, 0.7659], ["O", 0.7129, 0.9555, 0.7545]]}, "definitions": "The barrier for holes is the channel's valence edge less the insulator's, and that for electrons is the insulator's conduction edge less the channel's. By our own rule, the glass's valence edge passes over one filled level for every 20 anions, which in oxides usually puts it 0.2 to 0.7 eV under the highest, and with nitrogen can put it further. Its conduction edge passes over up to as many empty levels that are spread over fewer than ten atoms.", "run_times": ["r²SCAN and HSE06 on the channel's crystal in our DFT code (8 atoms): 28 s on 16 vCPUs (AMD EPYC).", "melt, quench and vibrations of the glass with PET-MAD, 6 runs (108 atoms): 1,697 to 1,790 s each on 4 vCPUs (AMD EPYC).", "r²SCAN relaxation of the glass in our DFT code, 6 runs (108 atoms): 125 to 575 s each on 16 vCPUs (AMD EPYC).", "levels of the glass in our DFT code, once with HSE06 and twice with dielectric-dependent PBE0, 6 runs (108 atoms): 189 to 618 s each on 16 vCPUs (AMD EPYC, Intel Xeon).", "melt and quench of the insulator on the channel with PET-MAD, 10 runs (250 atoms): 1,145 to 1,664 s each on 16 vCPUs (AMD EPYC).", "r²SCAN relaxation of the stack in our DFT code, 10 runs (250 atoms): 210 to 561 s each on 16 vCPUs (AMD EPYC, Intel Xeon)."]}